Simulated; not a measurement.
{"formula": "BaZn2V2O8", "space_group": "P-3", "property": "large polarons", "method": {"name": "r²SCAN, by Fröhlich's model and Feynman's solution of it, from the band masses, the Born charges and the vibrations at Γ", "program": "dft", "known_error": "In our tests on six simple semiconductors and halides, the electrons' coupling lay within 20% of the value that follows from measurements in five (listed by Devreese, arXiv:cond-mat/0004497) and was half of it in CuCl (whose measured phonon we took from memory), and holes, edges of d or f bands and compounds of Pb, Bi or Po weren't tested."}, "notes": ["Masses are in electron masses, at the polar phonons' energy from each band edge, and α is the Fröhlich coupling. The model leaves out short-range forces, which can trap a carrier whatever its α.", "The remaining notes are on the crystal's structure and ground state.", "In our tests on thirteen oxides of pentavalent V, the gap in r²SCAN was from 13% narrower than the measured one to 30% wider, and more often wider."], "structure": {"cell": {"a": 5.553, "c": 8.146}, "sites": [["Ba", "1a", 0, 0, 0], ["Zn", "2d", "1/3", "2/3", 0.2915], ["V", "2d", "1/3", "2/3", 0.7284], ["O", "2d", "1/3", "2/3", 0.524], ["O", "6g", 0.0187, 0.4066, 0.8026]], "relaxed_in": "r²SCAN", "starting_structure": "a calculated one, made by putting other elements into a structure from the Materials Project or the Crystallography Open Database and relaxing it with the learned potential PET-OMat"}, "values": {"electron_frohlich_coupling": 9.16, "electron_polaron_binding_meV": null, "electron_polaron_mass_m_e": null, "hole_frohlich_coupling": 8.71, "hole_polaron_binding_meV": null, "hole_polaron_mass_m_e": null, "mean_longitudinal_polar_phonon_meV": 42}, "ground_state": {"method": "r²SCAN", "program": "dft", "energy_above_hull_meV_per_atom": 1, "magnetic_order": "none"}, "notes_on_the_results": {"notes": ["ε∞ is 3.22 and ε₀ is 8.43, and 1/ε∞ − 1/ε₀, as a mean over directions, is 0.191. The longitudinal polar modes that screen most lie between 17 and 110 meV. One mean stands for them only roughly.", "Electrons, at L: the conductivity mass is 6.6, and α uses ⟨√m⟩² = 6.0. Summed over the polar modes, α is 9.16, and with a mean phonon of 42 meV the length √(ħ/2mω) is 3.9 Å. The polaron is bound by 500 meV, and its mass is 670. With the band's anisotropy, the coupling adds to the polaron's mass, to first order, as α = 11.69 would in a round band. By direction and band, the masses run from about 2.4 to 24 or more, so one mass stands for them only roughly. The polaron's binding and mass count as no value, since so strongly coupled a carrier may well trap itself and hop, which a large polaron's model doesn't describe. Another valley at Γ, 0.13 eV further from the gap, is left out.", "Holes, at A: the conductivity mass is 5.7, and α uses ⟨√m⟩² = 5.4, over 2 bands. Summed over the polar modes, α is 8.71, and with a mean phonon of 43 meV the length √(ħ/2mω) is 4.1 Å. The polaron is bound by 465 meV, and its mass is 330. The bands' mixing, which is left out, would make the polaron heavier. By direction and band, the masses run from about 1.9 to 19 or more, so one mass stands for them only roughly. The polaron's binding and mass count as no value, since so strongly coupled a carrier may well trap itself and hop, which a large polaron's model doesn't describe. Many carriers would lie further from the edge than the band was followed, so the conductivity mass and the polaron's mass are rough.", "Each band within 0.12 eV of an edge is calculated out to 0.4 Å⁻¹ from it, and interpolated smoothly between the calculated directions. The conductivity mass is from the carriers' mean squared speed in those bands, by Boltzmann's weights. Their kT is set to two fifths of the phonons' energy, so that a parabolic band's current would be carried at that energy.", "For the coupling and the range of masses, a band is taken as a parabola in each direction, which understates α and the polaron's mass where it flattens further out. Where it doesn't reach the phonons' energy, the parabola is fitted where it comes nearest to that, and is rough. In the coupling, a split-off band counts by its Boltzmann factor at 300 K, or is left out if it's over 0.04 eV away and flat in some direction. A polaron's mass is the conductivity mass times the factor that Feynman's whole solution gives for the ellipsoid that best fits its band."]}, "run_times": {"this_property": ["r²SCAN DFPT Γ-point phonons, permittivity and Born charges with their ground state (13 atoms, 48 k-points, further k-points of its own for the field's response): 19 s on 16 vCPUs (AMD EPYC).", "r²SCAN single point with band energies, 2 runs (13 atoms, 48 k-points): 6 s (bands at 77 k-points) and 9 s (bands at 189 k-points) on 16 vCPUs (AMD EPYC).", "r²SCAN single point with band energies, 3 runs (13 atoms, 48 k-points, bands at 3 k-points): 7 s each on 4 vCPUs (AMD EPYC), summing to 21 s.", "Together these used 10 vCPU-minutes."]}}